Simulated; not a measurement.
{"formula": "Sr3AuIn", "space_group": "C2/m", "property": "Bader charges", "method": {"name": "r²SCAN, with Bader's analysis of the density", "program": "our DFT code", "known_error": "In our tests on over 100 crystals, our DFT code's and VASP's mean charges of an element differed by 0.01 e in the median, and by about 0.3 e at most, in perchlorates, where our DFT code's match a calculation with all the electrons."}, "notes": ["Sites are numbered by element in the order of the structure's list, and are given only where an element's atoms differ by 0.05 e or more.", "A Bader charge is not an oxidation state: in a salt it's usually smaller, and in an alloy it also counts how the atoms share the space.", "Our own script averages the atoms' charges, and gives any maximum of the density on a bond between two like atoms of a non-metal or metalloid to those atoms.", "Electrons between the atoms, as in an electride, count as an atom's unless the density has a maximum there.", "The values leave out spin–orbit coupling."], "values": {"mean_charges_e": {"Sr": 1.18, "Au": -1.72, "In": -1.81}, "charges_of_unlike_sites_e": {"Sr1": 0.99, "Sr2": 1.24, "Sr3": 1.3}, "mean_basin_volumes_Å3": {"Sr": 27.0, "Au": 45.5, "In": 57.5}}, "structure": {"cell": {"a": 16.507, "b": 5.133, "c": 10.61, "beta": 125.04}, "sites": [["Sr", "4i", 0.0917, 0, 0.4352], ["Sr", "4i", 0.3415, 0, 0.1823], ["Sr", "4i", 0.3667, 0, 0.7932], ["Au", "4i", 0.2754, 0, 0.4157], ["In", "4i", 0.0724, 0, 0.9545]], "relaxed_in": "r²SCAN", "starting_structure": "a calculated one from the Alexandria database"}, "ground_state": {"method": "r²SCAN", "program": "our DFT code", "energy_above_hull_meV_per_atom": 73, "magnetic_order": "none"}, "run_times": {"this_property": ["Our DFT code, r²SCAN single point with Bader charges (10 atoms, 240 k-points): 15 s on 16 vCPUs (AMD EPYC)."]}}